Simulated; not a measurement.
{"formula": "Fe3Sn", "space_group": "P6_3/mmc", "property": "pair of antisites", "of": {"defect": "Fe and Sn on each other's sites", "charge": 0}, "method": {"name": "r²SCAN supercell, relaxed in a fixed cell", "program": "dft", "known_error": "It wasn't checked against measurement; in seven tests a larger cell changed it by up to 0.34 eV, and may change it by more where the two atoms aren't neighbours or leave their sites."}, "notes": ["Two nearby atoms of unlike elements, from among Fe and Sn, were exchanged in a ferromagnetic supercell of 48 atoms that repeats every 9.5 Å, and all atoms were relaxed in the fixed cell.", "The values leave out spin–orbit coupling.", "The remaining notes are on the crystal's structure and ground state.", "r²SCAN puts the magnetic metals Cr, Fe and Co too low in energy beside many of their compounds, so one that has been made can seem unstable, most of all where that element is among its competing phases. r²SCAN puts grey tin, the reference for Sn, about 0.1 eV per atom too far below white tin, the metal (against the real difference in Mehl et al., arXiv:2010.07168). So a metal's formation energy can be about 0.1 eV too high for each Sn atom, as our fit to measured intermetallics also finds, with a wide scatter. That changes its energy above the hull only where elemental Sn is a competing phase.", "r²SCAN can give a metal moments that are too large, or that the real one lacks, and can choose the wrong order."], "values": {"energy_to_exchange_two_nearby_atoms_eV": 2.05}, "structure": {"cell": {"a": 5.484, "c": 4.351}, "sites": [["Fe", "6h", 0.8493, 0.6986, 0.25], ["Sn", "2c", "1/3", "2/3", 0.25]], "relaxed_in": "r²SCAN", "starting_structure": "a measured one from the Crystallography Open Database"}, "ground_state": {"method": "r²SCAN", "program": "dft", "energy_above_hull_meV_per_atom": 64, "magnetic_order": "ferromagnetic"}, "notes_on_the_results": {"notes": ["The cheapest pair is Fe–Sn (2.78 Å), whose exchange takes 2.05 eV.", "The mean distance to the atoms that were nearest to each site goes from 2.61 to 2.76 Å with Sn on Fe's site (6 Fe and 2 Sn, which end at 2.65 to 2.91 Å) and from 2.76 to 2.69 Å with Fe on Sn's site (1 Sn and 11 Fe, which end at 2.53 to 2.86 Å).", "The exchanged atoms' moments: Fe +3.0 μB, against +2.8 on its own site. Each is counted in a sphere whose size follows the atom's shortest bond, so part of a change can come from that. It changes the crystal's net moment by +0.76 μB.", "A learned potential (PET-OMat) gave DFT its first guesses, and found no other low minimum by pushing the atoms around this pair, leaving aside any in which it goes back. Also relaxed: Fe–Sn (2.75 Å), 0.04 eV higher."]}, "run_times": {"this_property": ["The learned potential PET-OMat, relaxations of a supercell with an antisite pair (48 atoms, 2 defect positions): 19 s on 16 vCPUs (Intel Xeon).", "r²SCAN relaxation in a fixed cell, 3 runs (48 atoms, 25 k-points, spin-polarised): from 2.9 min (5 steps) to 4.8 min (9 steps) on 16 vCPUs (AMD EPYC), summing to 11 min.", "r²SCAN single point, 4 runs (48 atoms, spin-polarised): from 2.5 min (25 k-points) to 12 min (6×6×6 k-mesh) on 16 vCPUs (AMD EPYC), summing to 29 min.", "r²SCAN single point, 2 runs (8 atoms, spin-polarised): 11 s (150 k-points) and 47 s (1,296 k-points) on 4 vCPUs (AMD EPYC).", "Together these used 11 vCPU-hours.", "Its runs, timed or not, include those on the perfect crystal."]}}